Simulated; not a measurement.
{"formula": "Ba2Ir2As2N", "space_group": "P-1", "property": "optical response and colour of a metal", "method": {"name": "r²SCAN", "program": "dft", "known_error": "In our tests on 21 metals, its reflectance near 633 nm missed the measured one by 4 percentage points in the median, but by 19 to 28 in copper, TiN and AuAl₂, and in an earlier test by 38 in VN."}, "notes": ["The spectrum is that of independent particles, without local fields or spin–orbit coupling. The free electrons' damping isn't calculated, but taken as 0.1 eV. The transitions between bands are smeared by 0.1 eV, and their lifetimes, which would smooth peaks and dips, are left out.", "A reflectance is a flat surface's at normal incidence, and the colour is that of its mirror reflection in daylight. They and ε are means over polarisations. The film is free-standing and has that mean ε, and the sunlight is AM1.5G. The sphere is far smaller than the wavelength, and a value for a range is a mean over photon energy.", "The lowest plasmon is taken as the first energy at which ε₁ rises through zero with an ε₂ under 2, or under 5 if that zero is sharp. The strongest peak of energy loss can lie far higher. Over 8 eV ε₁ often grazes zero, so the plasmon can be many eV wide, and another zero could have counted. Its energy hasn't been tested against measurement."], "values": {"unscreened_plasma_energy_of_free_electrons_eV": 3.06, "least_unscreened_plasma_energy_over_polarisations_eV": 1.62, "polarisation_of_plasmon_and_onset": "in the direction in which the crystal conducts best", "lowest_plasmon_eV": 12.59, "interband_onset_eV": null, "reflectance_percent": {"450 nm": 35, "550 nm": 36, "633 nm": 37, "650 nm": 38}, "permittivity_at_633_nm": {"ε1": 2.7, "ε2": 9.0}, "interband_ε2": {"0.5 eV": 38, "0.75 eV": 26, "1 eV": 21, "1.25 eV": 14, "1.5 eV": 12, "2 eV": 9.0, "3 eV": 8.8, "5 eV": 6.2}, "colour_CIELAB": {"L*": 67, "a*": 1, "b*": 1, "C*": 1}, "sunlight_absorbed_by_an_opaque_piece_percent": 55, "daylight_through_a_10_nm_film_percent": 45, "width_of_hyperbolic_range_eV": 0.0, "absorption_of_a_small_sphere_in_water_um2_per_um3": {"400 to 700 nm": 17, "700 to 1350 nm": 8.2}, "mean_interband_ε2_from_800_to_2500_nm": 21}, "structure": {"cell": {"a": 4.2, "b": 6.381, "c": 6.664, "alpha": 101.56, "beta": 107.45, "gamma": 104.16}, "sites": [["Ba", "2i", 0.2598, 0.8079, 0.677], ["Ir", "2i", 0.0463, 0.2744, 0.9327], ["As", "2i", 0.4756, 0.6236, 0.2287], ["N", "1a", 0, 0, 0]], "relaxed_in": "r²SCAN", "starting_structure": "a calculated one from the Alexandria database"}, "ground_state": {"method": "r²SCAN", "program": "dft", "energy_above_hull_meV_per_atom": 74, "magnetic_order": "none"}, "notes_on_the_results": {"notes": ["The free electrons' plasma energy is 3.06 eV (3.9 at 44° from a, 3.2 at 30° from b and 1.6 at 40° from c). The plasmon is given for light polarised in the direction in which the crystal conducts best. That polarisation's ε₁ first rises through zero at 2.20 eV, but with an ε₂ of 9.6 that is too damped to count as a plasmon. The lowest zero that is sharp, or has little loss, is the plasmon at 12.59 eV.", "For light polarised in the direction in which the crystal conducts best, the ε₂ of the transitions between bands is already over 1 at 0.3 eV, the lowest energy that is looked at, so no onset is given. A clear window, in which it stays under 1 just above the plasmon, is looked for only where the plasmon lies under 5 eV.", "At 633 nm, by axis, ε is −1.5 + 11i at 47° from c, 1.9 + 11i at 34° from b and 7.9 + 5.7i at 44° from c. Depending on the polarisation, the reflectance runs from 28 to 47%, a contrast of 19 points.", "The absorption of a small sphere of it in water has no strong, clear peak between 0.5 and 5 eV, but rises to 49 μm² per μm³ by 5 eV. The sphere's plasmon needs ε₁ near −3.5 and a small ε₂.", "From 2.68 eV to 4.84 eV, ε₁ is negative for one polarisation and positive for another, and that is the widest of several such stretches. But to count as hyperbolic it has to be larger in size than ε₂ in both, and no such range is 0.05 eV wide. Within that stretch it comes nearest at 3.84 eV, where ε is −2.4 + 7.8i at 14° from b and 5.2 + 7.8i at 36° from c."]}, "run_times": {"this_property": ["r²SCAN single point with independent-particle optics (7 atoms, 378 k-points, 111 bands, k·p interpolation between the k-points): 46 s on 16 vCPUs (AMD EPYC)."]}}